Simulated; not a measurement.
{"formula": "Rb4Be3O5", "space_group": "C2/c", "property": "relaxed structure and formation energy", "method": {"name": "r²SCAN", "program": "dft", "known_error": "On oxides and halides in our tests, it missed measured formation enthalpies by 0.07 eV per atom and volumes by 1% on average. Its competing phases and elements may have used any of our builds. Put on one zero, their energies agreed within 0.13 meV per atom in nine of ten, but about one magnetic run in fifty ended in another state."}, "notes": ["A learned potential took the relaxation's first steps, and DFT finished it. No distortion of lower symmetry was looked for, except any that an order of spins or orbitals brings, so the crystal may be unstable against one.", "The hull is built from a list of measured and predicted phases of these elements, in the same method. Most of those were relaxed by a learned potential and then loosely by DFT, which in a few left the potential's cell as it was.", "A label such as Rb1 counts that element's sites, in the structure's order.", "The formation energy is relative to bcc Rb, hcp Be and O₂ molecules.", "Our list of phases has no other structure of this formula, so none was compared.", "The gap in r²SCAN is typically 20 to 30% too narrow, by our tests."], "structure": {"cell": {"a": 10.828, "b": 7.266, "c": 11.297, "beta": 117.98}, "sites": [["Rb", "8f", 0.1646, 0.101, 0.0926], ["Rb", "8f", 0.1677, 0.4124, 0.574], ["Be", "4e", 0, 0.2323, 0.25], ["Be", "4e", 0, 0.5217, 0.25], ["Be", "4e", 0, 0.8117, 0.25], ["O", "4e", 0, 0.0225, 0.25], ["O", "8f", 0.0541, 0.3218, 0.8722], ["O", "8f", 0.117, 0.3626, 0.2571]], "relaxed_in": "r²SCAN", "before_relaxation": {"source": "a guess, made by putting other elements into another crystal's structure, and relaxing or resizing it with learned potentials", "space_group": "C2/c", "cell": {"a": 10.864, "b": 7.244, "c": 11.323, "beta": 118.23}, "sites": [["Rb", "8f", 0.1639, 0.0999, 0.0926], ["Rb", "8f", 0.1685, 0.4157, 0.5744], ["Be", "4e", 0, 0.2335, 0.25], ["Be", "4e", 0, 0.5225, 0.25], ["Be", "4e", 0, 0.8125, 0.25], ["O", "4e", 0, 0.0234, 0.25], ["O", "8f", 0.0543, 0.3206, 0.8723], ["O", "8f", 0.1165, 0.3635, 0.2567]]}}, "values": {"formation_energy_eV_per_atom": -2.156, "energy_above_hull_meV_per_atom": 0, "cohesive_energy_eV_per_atom": 4.54, "band_gap_eV": 3.71, "gap_is_direct": false, "least_direct_gap_eV": 3.73, "density_g_per_cm3": 3.8, "volume_Å3_per_atom": 16.35, "magnetic_order": "none", "dimensions_of_bonding": 3, "is_polar": false, "nearest_neighbours_Å": {"Be–O": 1.52, "Rb–O": 2.72}, "neighbours": {"Rb1": "6 O (5 at 2.72 to 3.10 and 1 at 3.53 Å), 4 Be at 3.20 to 3.56 Å and 4 Rb at 3.33 to 3.54 Å [2 more O at 3.95 to 4.01 Å]", "Rb2": "6 O at 2.79 to 3.38 Å, 3 Be (1 at 3.30, 1 at 3.33 and 1 at 3.36 Å) and 1 Rb at 3.33 Å [1 more O at 3.58 Å]", "Be1 and Be3": "3 O at 1.52 to 1.56 Å [BeO₃ trigonal plane]", "Be2": "4 O (2 at 1.67 and 2 at 1.69 Å) [BeO₄ tetrahedron, angles 94 to 118°]", "O1": "2 Be at 1.52 and 1.53 Å (180° apart) and 6 Rb (2 at 3.10, 2 at 3.23 and 2 at 3.53 Å)", "O2": "2 Be at 1.56 and 1.67 Å (81° apart) and 4 Rb at 2.72 to 2.94 Å", "O3": "2 Be at 1.55 and 1.69 Å (81° apart) and 5 Rb (4 at 2.78 to 2.98 and 1 at 3.38 Å)"}, "shortest_distances_of_other_pairs_Å": {"Be–Be": 2.1}, "lowest_mixture_of_other_formulas": [{"formula": "Rb2Be2O3", "space_group": "Pnma", "share_of_atoms": 0.583, "formation_energy_eV_per_atom": -2.273, "structure_is_from": "the Materials Project"}, {"formula": "Rb2BeO2", "space_group": "P2_1/c", "share_of_atoms": 0.417, "formation_energy_eV_per_atom": -1.959, "structure_is_by_analogy": true}], "energy_above_that_mixture_meV_per_atom": -14}, "notes_on_the_results": {"notes": ["Through their 3 O, Be1 and Be3 each share an edge with 1 Be, and a corner with 1 Be (Be–O–Be 180°). Through its 4 O, Be2 shares edges with 2 Be. That count leaves out Rb.", "The relaxed crystal is itself among the listed phases, one built by analogy with a form of K₄Be₃O₅.", "No moments survive from a start with parallel spins.", "The band gap is indirect, from a point near k = (0.29, 0, 0.29) to Γ. The least direct gap lies at Γ. Here k is in the reciprocal axes of the conventional cell."]}, "run_times": {"relaxation_and_ground_state": ["The learned potential PET-MAD, first guess at the structure, which DFT may not use (24 atoms): 14 s on 4 vCPUs (AMD EPYC).", "r²SCAN single point, 2 runs (24 atoms): 5 s (30 k-points, spin-polarised) and 7 s (120 k-points) on 16 vCPUs (AMD EPYC).", "r²SCAN relaxation (24 atoms, 30 k-points, 5 steps): 8 s on 16 vCPUs (AMD EPYC).", "r²SCAN single point with band energies, 2 runs (24 atoms, 30 k-points): 5 s (bands at 16 k-points) and 9 s (bands at 79 k-points) on 16 vCPUs (AMD EPYC).", "Together these used 10 vCPU-minutes."]}}